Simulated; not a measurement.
{"formula": "WMoO6", "space_group": "R3m", "property": "Bader charges", "method": {"name": "r²SCAN, with Bader's analysis of the density", "program": "our DFT code", "known_error": "In our tests on over 100 crystals, our DFT code's and VASP's mean charges of an element differed by 0.01 e in the median, and by about 0.3 e at most, in perchlorates, where our DFT code's match a calculation with all the electrons."}, "notes": ["A Bader charge is not an oxidation state: in a salt it's usually smaller, and in an alloy it also counts how the atoms share the space.", "Our own script averages the atoms' charges, and gives any maximum of the density on a bond between two like atoms of a non-metal or metalloid to those atoms.", "The values leave out spin–orbit coupling.", "The remaining notes are on the crystal's structure and ground state.", "The gap in r²SCAN is typically 20 to 30% too narrow, by our tests."], "values": {"mean_charges_e": {"W": 3.15, "Mo": 2.93, "O": -1.01}, "mean_basin_volumes_Å3": {"W": 9.1, "Mo": 8.8, "O": 15.0}}, "structure": {"cell": {"a": 5.403, "c": 13.37}, "sites": [["W", "3a", 0, 0, 0], ["Mo", "3a", 0, 0, 0.4995], ["O", "9b", 0.1656, 0.8344, 0.6045], ["O", "9b", 0.1663, 0.8337, 0.1048]], "relaxed_in": "r²SCAN", "starting_structure": "a calculated one from the Alexandria database"}, "ground_state": {"method": "r²SCAN", "program": "our DFT code", "energy_above_hull_meV_per_atom": 23, "magnetic_order": "none"}, "notes_on_the_results": {"notes": ["The basins leave out 4% of the cell, where the density is under 0.001 electrons per bohr³.", "The remaining notes are on the crystal's structure and ground state.", "Another structure of this formula, one from our own calculations in space group Pmn2_1, lies 19 meV per atom below the crystal."]}, "run_times": {"this_property": ["Our DFT code, r²SCAN single point with Bader charges (8 atoms, 7×7×7 k-mesh): 8 s on 4 vCPUs (AMD EPYC)."]}}